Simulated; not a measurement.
{"formula": "Y4Rh2Ag", "space_group": "R-3m", "property": "plasma frequency and Fermi velocity", "method": {"name": "r²SCAN", "program": "The DFT code and BoltzTraP2 26.3.1", "known_error": "In our tests on 28 metals, its plasma frequencies missed the measured ones by 13% in the median and were mostly too high, most of all in the magnets Fe and FeSn, at 1.7 and 2.6 times the measured."}, "notes": ["BoltzTraP2 interpolated the bands from 132 irreducible k-points. The sums over the Fermi surface are at 300 K, without spin–orbit coupling. The plasma frequency is Drude's, unscreened. All electrons are taken to have one mean free path λ, which isn't calculated. Correlations that make electrons heavier are left out."], "values": {"plasma_frequency_eV": 4.13, "rms_fermi_velocity_1e5_m_per_s": 4.83, "resistivity_times_mean_free_path_1e-16_ohm_m2": 14.5, "lowest_plasma_frequency_eV": 3.96, "highest_plasma_frequency_eV": 4.21, "resistivity_times_mean_free_path_along_best_axis_1e-16_ohm_m2": 14.1, "resistivity_times_mean_free_path_along_worst_axis_1e-16_ohm_m2": 15.5}, "structure": {"cell": {"a": 4.904, "c": 23.726}, "sites": [["Y", "6c", 0, 0, 0.1286], ["Y", "6c", 0, 0, 0.3792], ["Rh", "6c", 0, 0, 0.2512], ["Ag", "3a", 0, 0, 0]], "relaxed_in": "r²SCAN", "starting_structure": "a calculated one from the Alexandria database"}, "ground_state": {"method": "r²SCAN", "program": "dft", "energy_above_hull_meV_per_atom": 52, "magnetic_order": "none"}, "notes_on_the_results": {"notes": ["The plasma frequency is 4.21 eV in the ab plane and 3.96 along c, with a root mean square of 4.13. On their own k-mesh, these sums have 0.66 states per eV and atom at the Fermi level.", "The resistivity times λ is 14.1 × 10⁻¹⁶ Ω m² in the ab plane and 15.5 along c, with a harmonic mean of 14.5."]}, "run_times": {"this_property": ["r²SCAN single point with band energies, 2 runs (7 atoms, 256 k-points): 14 s (bands at 58 k-points) and 21 s (bands at 132 k-points) on 4 vCPUs (AMD EPYC).", "r²SCAN single point with band energies (7 atoms, 256 k-points, bands at 320 k-points): 9 s on 16 vCPUs (AMD EPYC).", "BoltzTraP2, band interpolation and Boltzmann transport, 2 runs (7 atoms, 4 bands): 3 s (58 irreducible k-points) and 3 s (132 irreducible k-points) on 4 vCPUs (AMD EPYC).", "Together these used 5.1 vCPU-minutes."]}}